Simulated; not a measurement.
{"material": "amorphous Mg₀.₆Nb₀.₄O₁.₆ on GaN", "family": "amorphous insulators on GaN and silicon carbide", "design": {"channel": "GaN", "host": "Mg", "guest": "Nb", "share": 0.4, "nitrogen": 0}, "what": "one periodic stack of amorphous Mg₀.₆Nb₀.₄O₁.₆ and GaN(0001), with two interfaces", "formula": "Ga120Mg27Nb18H18N120O81", "method": "Quenched from the melt with the learned potential PET-MAD, and partly relaxed in r²SCAN with the channel's inner planes held. The barriers use this stack's line-up, HSE06 edges for the channel, and dielectric-dependent PBE0 edges for the vibrating glass. The channel is two mirrored halves, whose backs are capped with hydrogen and face each other across a gap.", "check_against_measurements": {"summary": "Barriers for holes were compared with 18 photoemission values from three groups, mostly of simple oxides on GaN. A change of insulator within one group's values was 0.63 eV off, against 1.03 eV for predicting no change, but among the metal oxides alone it was hardly better than predicting no change. Barriers for electrons failed the same check (1.6 eV off, no better than no change), and oxynitrides, the interface's own dipole and the other properties are unchecked.", "properties": {"barrier for holes": {"bar": "missed, with an error in a change of 0.63 eV, where 0.5 was allowed and predicting no change gives 1.03", "least_change_taken_as_resolved": "0.65 eV"}}, "failed": {"barrier for electrons": "an error in a change of 1.63 eV, against a bar of 0.50 and 1.60 for predicting no change"}}, "known_limit": "Against 12 measured cases on GaN and SiC, ten of this method's conduction edges were within about 0.8 eV, as often high as low. MgO's was about 3 eV too low, and that of an oxide of Al and Ti 1.5 eV too high. So a change in the barrier for electrons between insulators was no better than predicting none.", "caveats": ["By our own rule, a cell is partly crystallised if its cations' strongest Bragg peak is over half a perfect crystal's. Glassy ones have 0.15 to 0.4 of it, and some lie between.", "The hybrid's gaps of these glasses can miss those of real films by about 2 eV either way. Silica's is 9.9 eV against a measured 8.9 (Afanas'ev and Stesmans, 2000), and MgO's barriers on GaN are 2.3 eV for holes and 0.1 for electrons, against a measured 1.2 and 2.8 (Supardan and colleagues, 2019)."], "why_null": "On GaN, this method put the conduction edge about 3 eV too low for MgO, and 1.5 eV too high for an oxide of Al and Ti, so it gives no barrier for electrons for insulators like those.", "against_photoemission": "This very pair wasn't compared. In the check's MgO on GaN, the insulator's conduction edge over the channel's valence edge is 2.91 eV below one group's measured value, and the barrier for holes is 1.12 eV above one group's measured value. This design may miss by another amount.", "quench_ps": 13.8, "partly_crystallised": false, "strongest_bragg_peak_of_the_cations": 0.414, "barriers_ev": {"electrons": null, "holes": 1.933}, "r2scan_gap_at_one_k_point_ev": 2.368, "largest_force_left_ev_angstrom": 0.114, "structure_from_learned_potential": {"lattice_angstrom": [[9.567, 5.524, 0.0], [-9.567, 5.524, 0.0], [0.0, 0.0, 47.005]], "sites_fractional": [["Ga", 0.9939, 0.4981, 0.5965], ["Ga", 0.1585, 0.8284, 0.5983], ["Ga", 0.9938, 0.9955, 0.5988], ["Ga", 0.1615, 0.3296, 0.5955], ["Ga", 0.3278, 0.6624, 0.5957], ["Ga", 0.3266, 0.1622, 0.598], ["Ga", 0.4944, 0.4958, 0.5958], ["Ga", 0.6619, 0.8303, 0.5965], ["Ga", 0.4933, 0.9947, 0.5962], ["Ga", 0.6577, 0.3279, 0.5968], ["Ga", 0.8292, 0.6635, 0.5986], ["Ga", 0.8258, 0.1603, 0.5964], ["N", 0.1606, 0.6646, 0.5831], ["N", 0.3258, 0.9948, 0.5839], ["N", 0.1598, 0.1604, 0.5834], ["N", 0.3281, 0.4963, 0.5821], ["N", 0.4958, 0.8299, 0.5826], ["N", 0.4923, 0.3274, 0.5828], ["N", 0.6645, 0.6644, 0.5835], ["N", 0.8297, 0.9964, 0.5833], ["N", 0.6608, 0.1624, 0.5831], ["N", 0.8263, 0.4968, 0.5836], ["N", 0.994, 0.8299, 0.5842], ["N", 0.9922, 0.3296, 0.5833], ["Ga", 0.1659, 0.6669, 0.5417], ["Ga", 0.332, 0.9993, 0.5422], ["Ga", 0.1659, 0.1653, 0.542], ["Ga", 0.333, 0.4997, 0.5412], ["Ga", 0.4998, 0.833, 0.5414], ["Ga", 0.4988, 0.3322, 0.5417], ["Ga", 0.667, 0.6666, 0.542], ["Ga", 0.8335, 0.9996, 0.5419], ["Ga", 0.6661, 0.1663, 0.5417], ["Ga", 0.8323, 0.5, 0.542], ["Ga", 0.9993, 0.833, 0.5424], ["Ga", 0.999, 0.333, 0.5417], ["N", 0.0, 0.5, 0.528], ["N", 0.1667, 0.8333, 0.528], ["N", 0.0, 0.0, 0.528], ["N", 0.1667, 0.3333, 0.528], ["N", 0.3333, 0.6667, 0.528], ["N", 0.3333, 0.1667, 0.528], ["N", 0.5, 0.5, 0.528], ["N", 0.6667, 0.8333, 0.528], ["N", 0.5, 0.0, 0.528], ["N", 0.6667, 0.3333, 0.528], ["N", 0.8333, 0.6667, 0.528], ["N", 0.8333, 0.1667, 0.528], ["Ga", 0.0, 0.5, 0.4864], ["Ga", 0.1667, 0.8333, 0.4864], ["Ga", 0.0, 0.0, 0.4864], ["Ga", 0.1667, 0.3333, 0.4864], ["Ga", 0.3333, 0.6667, 0.4864], ["Ga", 0.3333, 0.1667, 0.4864], ["Ga", 0.5, 0.5, 0.4864], ["Ga", 0.6667, 0.8333, 0.4864], ["Ga", 0.5, 0.0, 0.4864], ["Ga", 0.6667, 0.3333, 0.4864], ["Ga", 0.8333, 0.6667, 0.4864], ["Ga", 0.8333, 0.1667, 0.4864], ["N", 0.1667, 0.6667, 0.4728], ["N", 0.3333, 1.0, 0.4728], ["N", 0.1667, 0.1667, 0.4728], ["N", 0.3333, 0.5, 0.4728], ["N", 0.5, 0.8333, 0.4728], ["N", 0.5, 0.3333, 0.4728], ["N", 0.6667, 0.6667, 0.4728], ["N", 0.8333, 1.0, 0.4728], ["N", 0.6667, 0.1667, 0.4728], ["N", 0.8333, 0.5, 0.4728], ["N", 0.0, 0.8333, 0.4728], ["N", 1.0, 0.3333, 0.4728], ["Ga", 0.1667, 0.6667, 0.4311], ["Ga", 0.3333, 1.0, 0.4311], ["Ga", 0.1667, 0.1667, 0.4311], ["Ga", 0.3333, 0.5, 0.4311], ["Ga", 0.5, 0.8333, 0.4311], ["Ga", 0.5, 0.3333, 0.4311], ["Ga", 0.6667, 0.6667, 0.4311], ["Ga", 0.8333, 1.0, 0.4311], ["Ga", 0.6667, 0.1667, 0.4311], ["Ga", 0.8333, 0.5, 0.4311], ["Ga", 0.0, 0.8333, 0.4311], ["Ga", 1.0, 0.3333, 0.4311], ["N", 0.0, 0.5, 0.4175], ["N", 0.1667, 0.8333, 0.4175], ["N", 0.0, 0.0, 0.4175], ["N", 0.1667, 0.3333, 0.4175], ["N", 0.3333, 0.6667, 0.4175], ["N", 0.3333, 0.1667, 0.4175], ["N", 0.5, 0.5, 0.4175], ["N", 0.6667, 0.8333, 0.4175], ["N", 0.5, 0.0, 0.4175], ["N", 0.6667, 0.3333, 0.4175], ["N", 0.8333, 0.6667, 0.4175], ["N", 0.8333, 0.1667, 0.4175], ["Ga", 0.0, 0.5, 0.3759], ["Ga", 0.1667, 0.8333, 0.3759], ["Ga", 0.0, 0.0, 0.3759], ["Ga", 0.1667, 0.3333, 0.3759], ["Ga", 0.3333, 0.6667, 0.3759], ["Ga", 0.3333, 0.1667, 0.3759], ["Ga", 0.5, 0.5, 0.3759], ["Ga", 0.6667, 0.8333, 0.3759], ["Ga", 0.5, 0.0, 0.3759], ["Ga", 0.6667, 0.3333, 0.3759], ["Ga", 0.8333, 0.6667, 0.3759], ["Ga", 0.8333, 0.1667, 0.3759], ["N", 0.1667, 0.6667, 0.3623], ["N", 0.3333, 1.0, 0.3623], ["N", 0.1667, 0.1667, 0.3623], ["N", 0.3333, 0.5, 0.3623], ["N", 0.5, 0.8333, 0.3623], ["N", 0.5, 0.3333, 0.3623], ["N", 0.6667, 0.6667, 0.3623], ["N", 0.8333, 1.0, 0.3623], ["N", 0.6667, 0.1667, 0.3623], ["N", 0.8333, 0.5, 0.3623], ["N", 0.0, 0.8333, 0.3623], ["N", 1.0, 0.3333, 0.3623], ["H", 0.3333, 1.0, 0.3406], ["H", 0.1667, 0.1667, 0.3406], ["H", 0.3333, 0.5, 0.3406], ["H", 0.5, 0.8333, 0.3406], ["H", 0.6667, 0.6667, 0.3406], ["H", 0.6667, 0.1667, 0.3406], ["H", 0.8333, 0.5, 0.3406], ["H", 0.0, 0.8333, 0.3406], ["H", 1.0, 0.3333, 0.3406], ["Ga", 0.0046, 0.5099, 0.0007], ["Ga", 0.1728, 0.8407, 0.9974], ["Ga", 0.0096, 0.0042, 0.9991], ["Ga", 0.1721, 0.3436, 0.9984], ["Ga", 0.3451, 0.6733, 0.9997], ["Ga", 0.3386, 0.1751, 0.9983], ["Ga", 0.5042, 0.5031, 0.0045], ["Ga", 0.6743, 0.8376, 0.0024], ["Ga", 0.5057, 0.005, 0.0003], ["Ga", 0.6714, 0.3402, 0.0006], ["Ga", 0.8377, 0.6714, 0.0], ["Ga", 0.8403, 0.17, 0.9996], ["N", 0.1763, 0.6764, 0.0129], ["N", 0.3389, 0.0072, 0.0118], ["N", 0.1729, 0.1752, 0.0126], ["N", 0.3357, 0.5034, 0.0149], ["N", 0.5075, 0.8407, 0.0144], ["N", 0.5026, 0.333, 0.015], ["N", 0.6742, 0.6722, 0.015], ["N", 0.8432, 0.0057, 0.0136], ["N", 0.6737, 0.1724, 0.0127], ["N", 0.837, 0.5054, 0.0141], ["N", 0.0063, 0.8378, 0.0132], ["N", 0.0019, 0.3394, 0.013], ["Ga", 0.1685, 0.6688, 0.0546], ["Ga", 0.3336, 0.0009, 0.0543], ["Ga", 0.168, 0.1684, 0.0544], ["Ga", 0.3323, 0.5, 0.0557], ["Ga", 0.5002, 0.8338, 0.0555], ["Ga", 0.4997, 0.3319, 0.0558], ["Ga", 0.6686, 0.6677, 0.0561], ["Ga", 0.8355, 0.0013, 0.0552], ["Ga", 0.6679, 0.1675, 0.0548], ["Ga", 0.8339, 0.5008, 0.0554], ["Ga", 0.0013, 0.8342, 0.0547], ["Ga", 0.0004, 0.3341, 0.0548], ["N", 0.0, 0.5, 0.0689], ["N", 0.1667, 0.8333, 0.0689], ["N", 0.0, 0.0, 0.0689], ["N", 0.1667, 0.3333, 0.0689], ["N", 0.3333, 0.6667, 0.0689], ["N", 0.3333, 0.1667, 0.0689], ["N", 0.5, 0.5, 0.0689], ["N", 0.6667, 0.8333, 0.0689], ["N", 0.5, 0.0, 0.0689], ["N", 0.6667, 0.3333, 0.0689], ["N", 0.8333, 0.6667, 0.0689], ["N", 0.8333, 0.1667, 0.0689], ["Ga", 0.0, 0.5, 0.1105], ["Ga", 0.1667, 0.8333, 0.1105], ["Ga", 0.0, 0.0, 0.1105], ["Ga", 0.1667, 0.3333, 0.1105], ["Ga", 0.3333, 0.6667, 0.1105], ["Ga", 0.3333, 0.1667, 0.1105], ["Ga", 0.5, 0.5, 0.1105], ["Ga", 0.6667, 0.8333, 0.1105], ["Ga", 0.5, 0.0, 0.1105], ["Ga", 0.6667, 0.3333, 0.1105], ["Ga", 0.8333, 0.6667, 0.1105], ["Ga", 0.8333, 0.1667, 0.1105], ["N", 0.1667, 0.6667, 0.1241], ["N", 0.3333, 1.0, 0.1241], ["N", 0.1667, 0.1667, 0.1241], ["N", 0.3333, 0.5, 0.1241], ["N", 0.5, 0.8333, 0.1241], ["N", 0.5, 0.3333, 0.1241], ["N", 0.6667, 0.6667, 0.1241], ["N", 0.8333, 1.0, 0.1241], ["N", 0.6667, 0.1667, 0.1241], ["N", 0.8333, 0.5, 0.1241], ["N", 0.0, 0.8333, 0.1241], ["N", 1.0, 0.3333, 0.1241], ["Ga", 0.1667, 0.6667, 0.1658], ["Ga", 0.3333, 1.0, 0.1658], ["Ga", 0.1667, 0.1667, 0.1658], ["Ga", 0.3333, 0.5, 0.1658], ["Ga", 0.5, 0.8333, 0.1658], ["Ga", 0.5, 0.3333, 0.1658], ["Ga", 0.6667, 0.6667, 0.1658], ["Ga", 0.8333, 1.0, 0.1658], ["Ga", 0.6667, 0.1667, 0.1658], ["Ga", 0.8333, 0.5, 0.1658], ["Ga", 0.0, 0.8333, 0.1658], ["Ga", 1.0, 0.3333, 0.1658], ["N", 0.0, 0.5, 0.1794], ["N", 0.1667, 0.8333, 0.1794], ["N", 0.0, 0.0, 0.1794], ["N", 0.1667, 0.3333, 0.1794], ["N", 0.3333, 0.6667, 0.1794], ["N", 0.3333, 0.1667, 0.1794], ["N", 0.5, 0.5, 0.1794], ["N", 0.6667, 0.8333, 0.1794], ["N", 0.5, 0.0, 0.1794], ["N", 0.6667, 0.3333, 0.1794], ["N", 0.8333, 0.6667, 0.1794], ["N", 0.8333, 0.1667, 0.1794], ["Ga", 0.0, 0.5, 0.221], ["Ga", 0.1667, 0.8333, 0.221], ["Ga", 0.0, 0.0, 0.221], ["Ga", 0.1667, 0.3333, 0.221], ["Ga", 0.3333, 0.6667, 0.221], ["Ga", 0.3333, 0.1667, 0.221], ["Ga", 0.5, 0.5, 0.221], ["Ga", 0.6667, 0.8333, 0.221], ["Ga", 0.5, 0.0, 0.221], ["Ga", 0.6667, 0.3333, 0.221], ["Ga", 0.8333, 0.6667, 0.221], ["Ga", 0.8333, 0.1667, 0.221], ["N", 0.1667, 0.6667, 0.2346], ["N", 0.3333, 1.0, 0.2346], ["N", 0.1667, 0.1667, 0.2346], ["N", 0.3333, 0.5, 0.2346], ["N", 0.5, 0.8333, 0.2346], ["N", 0.5, 0.3333, 0.2346], ["N", 0.6667, 0.6667, 0.2346], ["N", 0.8333, 1.0, 0.2346], ["N", 0.6667, 0.1667, 0.2346], ["N", 0.8333, 0.5, 0.2346], ["N", 0.0, 0.8333, 0.2346], ["N", 1.0, 0.3333, 0.2346], ["H", 0.3333, 1.0, 0.2563], ["H", 0.1667, 0.1667, 0.2563], ["H", 0.3333, 0.5, 0.2563], ["H", 0.5, 0.8333, 0.2563], ["H", 0.6667, 0.6667, 0.2563], ["H", 0.6667, 0.1667, 0.2563], ["H", 0.8333, 0.5, 0.2563], ["H", 0.0, 0.8333, 0.2563], ["H", 1.0, 0.3333, 0.2563], ["O", 0.5102, 0.4995, 0.9153], ["O", 0.6253, 0.6429, 0.6841], ["Mg", 0.0284, 0.18, 0.9429], ["O", 0.6684, 0.1231, 0.7879], ["Mg", 0.583, 0.0788, 0.8311], ["O", 0.8615, 0.6774, 0.9608], ["O", 0.5786, 0.4999, 0.7413], ["Mg", 0.5196, 0.6508, 0.9432], ["O", 0.2639, 0.4705, 0.88], ["O", 0.8296, 0.8074, 0.7347], ["Nb", 0.3785, 0.0302, 0.7261], ["O", 0.3363, 0.011, 0.6857], ["O", 0.3528, 0.1991, 0.957], ["Mg", 0.1565, 0.9993, 0.66], ["Nb", 0.5315, 0.9511, 0.7749], ["Mg", 0.994, 0.1653, 0.6541], ["O", 0.647, 0.3189, 0.6357], ["O", 0.7135, 0.0597, 0.9042], ["O", 0.4839, 0.3561, 0.6834], ["Mg", 0.3001, 0.6362, 0.7018], ["O", 0.9836, 0.9905, 0.6386], ["Mg", 0.1847, 0.5395, 0.9471], ["O", 0.8274, 0.4779, 0.6764], ["O", 0.4211, 0.5197, 0.7808], ["O", 0.1203, 0.1413, 0.9108], ["O", 0.1483, 0.18, 0.6825], ["O", 0.4409, 0.8828, 0.869], ["Mg", 0.6213, 0.6668, 0.7667], ["O", 0.8611, 0.3569, 0.7523], ["O", 0.9813, 0.7072, 0.7659], ["O", 0.0226, 0.5501, 0.962], ["O", 0.5704, 0.2906, 0.9081], ["O", 0.7627, 0.7287, 0.801], ["O", 0.1543, 0.3257, 0.6343], ["Mg", 0.866, 0.9848, 0.7546], ["O", 0.9857, 0.1587, 0.7326], ["O", 0.5169, 0.9714, 0.7297], ["O", 0.9701, 0.944, 0.8292], ["O", 0.3921, 0.3125, 0.866], ["O", 0.6379, 0.2222, 0.8617], ["Nb", 0.6432, 0.9886, 0.6625], ["O", 0.1491, 0.4821, 0.726], ["Mg", 0.8142, 0.8245, 0.6606], ["Mg", 0.4852, 0.6552, 0.6535], ["O", 0.3193, 0.1577, 0.6374], ["O", 0.9995, 0.326, 0.6836], ["O", 0.8599, 0.5346, 0.91], ["Mg", 0.1966, 0.2641, 0.8775], ["O", 0.3879, 0.0593, 0.8422], ["Nb", 0.9644, 0.8105, 0.7978], ["O", 0.6052, 0.7323, 0.8615], ["Mg", 0.4706, 0.5273, 0.877], ["O", 0.2437, 0.2122, 0.7952], ["Mg", 0.8104, 0.3137, 0.6553], ["Mg", 0.3179, 0.8228, 0.6552], ["O", 0.4654, 0.8837, 0.8111], ["Mg", 0.8803, 0.2165, 0.8513], ["Nb", 0.4468, 0.1795, 0.8736], ["Nb", 0.4912, 0.4974, 0.7077], ["O", 0.1591, 0.6541, 0.6777], ["O", 0.52, 0.5037, 0.9664], ["Mg", 0.9508, 0.4361, 0.716], ["O", 0.1741, 0.9067, 0.7329], ["Mg", 0.292, 0.8469, 0.8381], ["O", 0.7568, 0.953, 0.6867], ["Nb", 0.1614, 0.0033, 0.9299], ["O", 0.9698, 0.622, 0.7135], ["Mg", 0.1566, 0.4881, 0.6532], ["Nb", 0.5984, 0.8889, 0.8786], ["Nb", 0.9809, 0.7838, 0.7265], ["Nb", 0.9033, 0.29, 0.7836], ["Mg", 0.1939, 0.7978, 0.7735], ["O", 0.5609, 0.8075, 0.9159], ["O", 0.8137, 0.1445, 0.6367], ["O", 0.3138, 0.0611, 0.9018], ["Nb", 0.9858, 0.6459, 0.6664], ["O", 0.1448, 0.8196, 0.6383], ["O", 0.9869, 0.8189, 0.6835], ["O", 0.1453, 0.621, 0.9131], ["O", 0.1274, 0.818, 0.8121], ["Nb", 0.517, 0.361, 0.9409], ["O", 0.8369, 0.1323, 0.959], ["Mg", 0.3967, 0.3263, 0.7648], ["O", 0.1682, 0.6503, 0.8507], ["O", 0.6761, 0.8377, 0.9628], ["Nb", 0.2774, 0.5263, 0.7614], ["O", 0.2931, 0.363, 0.7336], ["O", 0.8317, 0.6606, 0.639], ["O", 0.0368, 0.8379, 0.9122], ["O", 0.9892, 0.4967, 0.6361], ["O", 0.3219, 0.6579, 0.6345], ["O", 0.1087, 0.396, 0.7817], ["O", 0.5362, 0.0105, 0.9604], ["O", 0.0211, 0.9669, 0.7755], ["Nb", 0.9785, 0.6613, 0.9351], ["O", 0.9139, 0.1164, 0.7894], ["Mg", 0.3225, 0.3302, 0.6549], ["O", 0.6568, 0.8319, 0.6361], ["Mg", 0.5921, 0.8409, 0.717], ["O", 0.6488, 0.8708, 0.7606], ["O", 0.7289, 0.0126, 0.8469], ["O", 0.4938, 0.4952, 0.6345], ["O", 0.044, 0.0263, 0.9601], ["O", 0.0676, 0.2199, 0.8437], ["Mg", 0.751, 0.8483, 0.8322], ["Mg", 0.4846, 0.1627, 0.6585], ["Mg", 0.6517, 0.4851, 0.6559], ["O", 0.4761, 0.8178, 0.6797], ["O", 0.4436, 0.6437, 0.7284], ["O", 0.8751, 0.3335, 0.8188], ["O", 0.4294, 0.2012, 0.7382], ["O", 0.4861, 0.9856, 0.6357], ["O", 0.3217, 0.4888, 0.6807], ["O", 0.294, 0.6972, 0.7678], ["Mg", 0.761, 0.3447, 0.8933], ["O", 0.6497, 0.145, 0.6778], ["O", 0.171, 0.8688, 0.958], ["Nb", 0.6652, 0.9826, 0.9422], ["O", 0.6602, 0.3597, 0.9618], ["Nb", 0.1205, 0.2878, 0.7102], ["Nb", 0.1293, 0.5294, 0.8792], ["Nb", 0.071, 0.1273, 0.8103], ["O", 0.3649, 0.6638, 0.9617], ["O", 0.3695, 0.9727, 0.7688], ["O", 0.1486, 0.357, 0.96], ["O", 0.948, 0.3649, 0.8799]]}, "structure_after_r2scan": {"lattice_angstrom": [[9.567, 5.524, 0.0], [-9.567, 5.524, 0.0], [0.0, 0.0, 47.005]], "sites_fractional": [["Ga", 0.9951, 0.4991, 0.5965], ["Ga", 0.16, 0.829, 0.5982], ["Ga", 0.9951, 0.9963, 0.5986], ["Ga", 0.1631, 0.3306, 0.5953], ["Ga", 0.3293, 0.6632, 0.5955], ["Ga", 0.328, 0.1631, 0.5978], ["Ga", 0.4959, 0.4966, 0.5959], ["Ga", 0.6633, 0.8313, 0.5965], ["Ga", 0.4949, 0.9955, 0.5961], ["Ga", 0.6591, 0.3289, 0.5969], ["Ga", 0.8306, 0.664, 0.5986], ["Ga", 0.8272, 0.161, 0.5962], ["N", 0.1619, 0.6652, 0.5831], ["N", 0.3274, 0.9956, 0.5839], ["N", 0.1613, 0.1614, 0.5834], ["N", 0.3298, 0.4971, 0.5821], ["N", 0.4973, 0.8309, 0.5826], ["N", 0.4939, 0.3284, 0.5829], ["N", 0.666, 0.6652, 0.5837], ["N", 0.8309, 0.9973, 0.5833], ["N", 0.6621, 0.1632, 0.5833], ["N", 0.8276, 0.4976, 0.5837], ["N", 0.9952, 0.8305, 0.5842], ["N", 0.9935, 0.3306, 0.5834], ["Ga", 0.1661, 0.667, 0.5417], ["Ga", 0.3322, 0.9995, 0.5422], ["Ga", 0.1661, 0.1655, 0.542], ["Ga", 0.3332, 0.4998, 0.5412], ["Ga", 0.5, 0.8332, 0.5414], ["Ga", 0.499, 0.3324, 0.5417], ["Ga", 0.6673, 0.6667, 0.542], ["Ga", 0.8336, 0.9997, 0.5418], ["Ga", 0.6662, 0.1665, 0.5417], ["Ga", 0.8325, 0.5001, 0.5421], ["Ga", 0.9993, 0.833, 0.5424], ["Ga", 0.9991, 0.3332, 0.5417], ["N", 0.0, 0.5, 0.528], ["N", 0.1667, 0.8333, 0.528], ["N", 0.0, 0.0, 0.528], ["N", 0.1667, 0.3333, 0.528], ["N", 0.3333, 0.6667, 0.528], ["N", 0.3333, 0.1667, 0.528], ["N", 0.5, 0.5, 0.528], ["N", 0.6667, 0.8333, 0.528], ["N", 0.5, 0.0, 0.528], ["N", 0.6667, 0.3333, 0.528], ["N", 0.8333, 0.6667, 0.528], ["N", 0.8333, 0.1667, 0.528], ["Ga", 0.0, 0.5, 0.4864], ["Ga", 0.1667, 0.8333, 0.4864], ["Ga", 0.0, 0.0, 0.4864], ["Ga", 0.1667, 0.3333, 0.4864], ["Ga", 0.3333, 0.6667, 0.4864], ["Ga", 0.3333, 0.1667, 0.4864], ["Ga", 0.5, 0.5, 0.4864], ["Ga", 0.6667, 0.8333, 0.4864], ["Ga", 0.5, 0.0, 0.4864], ["Ga", 0.6667, 0.3333, 0.4864], ["Ga", 0.8333, 0.6667, 0.4864], ["Ga", 0.8333, 0.1667, 0.4864], ["N", 0.1667, 0.6667, 0.4728], ["N", 0.3333, 1.0, 0.4728], ["N", 0.1667, 0.1667, 0.4728], ["N", 0.3333, 0.5, 0.4728], ["N", 0.5, 0.8333, 0.4728], ["N", 0.5, 0.3333, 0.4728], ["N", 0.6667, 0.6667, 0.4728], ["N", 0.8333, 1.0, 0.4728], ["N", 0.6667, 0.1667, 0.4728], ["N", 0.8333, 0.5, 0.4728], ["N", 0.0, 0.8333, 0.4728], ["N", 1.0, 0.3333, 0.4728], ["Ga", 0.1667, 0.6667, 0.4311], ["Ga", 0.3333, 1.0, 0.4311], ["Ga", 0.1667, 0.1667, 0.4311], ["Ga", 0.3333, 0.5, 0.4311], ["Ga", 0.5, 0.8333, 0.4311], ["Ga", 0.5, 0.3333, 0.4311], ["Ga", 0.6667, 0.6667, 0.4311], ["Ga", 0.8333, 1.0, 0.4311], ["Ga", 0.6667, 0.1667, 0.4311], ["Ga", 0.8333, 0.5, 0.4311], ["Ga", 0.0, 0.8333, 0.4311], ["Ga", 1.0, 0.3333, 0.4311], ["N", 0.0, 0.5, 0.4175], ["N", 0.1667, 0.8333, 0.4175], ["N", 0.0, 0.0, 0.4175], ["N", 0.1667, 0.3333, 0.4175], ["N", 0.3333, 0.6667, 0.4175], ["N", 0.3333, 0.1667, 0.4175], ["N", 0.5, 0.5, 0.4175], ["N", 0.6667, 0.8333, 0.4175], ["N", 0.5, 0.0, 0.4175], ["N", 0.6667, 0.3333, 0.4175], ["N", 0.8333, 0.6667, 0.4175], ["N", 0.8333, 0.1667, 0.4175], ["Ga", 0.0, 0.5, 0.3759], ["Ga", 0.1667, 0.8333, 0.3759], ["Ga", 0.0, 0.0, 0.3759], ["Ga", 0.1667, 0.3333, 0.3759], ["Ga", 0.3333, 0.6667, 0.3759], ["Ga", 0.3333, 0.1667, 0.3759], ["Ga", 0.5, 0.5, 0.3759], ["Ga", 0.6667, 0.8333, 0.3759], ["Ga", 0.5, 0.0, 0.3759], ["Ga", 0.6667, 0.3333, 0.3759], ["Ga", 0.8333, 0.6667, 0.3759], ["Ga", 0.8333, 0.1667, 0.3759], ["N", 0.1667, 0.6667, 0.3623], ["N", 0.3333, 1.0, 0.3623], ["N", 0.1667, 0.1667, 0.3623], ["N", 0.3333, 0.5, 0.3623], ["N", 0.5, 0.8333, 0.3623], ["N", 0.5, 0.3333, 0.3623], ["N", 0.6667, 0.6667, 0.3623], ["N", 0.8333, 1.0, 0.3623], ["N", 0.6667, 0.1667, 0.3623], ["N", 0.8333, 0.5, 0.3623], ["N", 0.0, 0.8333, 0.3623], ["N", 1.0, 0.3333, 0.3623], ["H", 0.3333, 1.0, 0.3406], ["H", 0.1667, 0.1667, 0.3406], ["H", 0.3333, 0.5, 0.3406], ["H", 0.5, 0.8333, 0.3406], ["H", 0.6667, 0.6667, 0.3406], ["H", 0.6667, 0.1667, 0.3406], ["H", 0.8333, 0.5, 0.3406], ["H", 0.0, 0.8333, 0.3406], ["H", 1.0, 0.3333, 0.3406], ["Ga", 0.0032, 0.5071, 0.0007], ["Ga", 0.1715, 0.8377, 0.9977], ["Ga", 0.0082, 0.0012, 0.9993], ["Ga", 0.1704, 0.3399, 0.9984], ["Ga", 0.3432, 0.6699, 0.9996], ["Ga", 0.3373, 0.1722, 0.9983], ["Ga", 0.5029, 0.4998, 0.0043], ["Ga", 0.6729, 0.8348, 0.0023], ["Ga", 0.5046, 0.0022, 0.0001], ["Ga", 0.6699, 0.3376, 0.0006], ["Ga", 0.837, 0.669, 1.0], ["Ga", 0.8386, 0.1668, 0.9994], ["N", 0.175, 0.6738, 0.0129], ["N", 0.3381, 0.0048, 0.0119], ["N", 0.172, 0.1724, 0.0127], ["N", 0.3348, 0.5005, 0.0148], ["N", 0.5063, 0.838, 0.0142], ["N", 0.5017, 0.3303, 0.015], ["N", 0.6731, 0.6693, 0.0148], ["N", 0.842, 0.0029, 0.0136], ["N", 0.6727, 0.1699, 0.0126], ["N", 0.8358, 0.5029, 0.014], ["N", 0.0052, 0.835, 0.0133], ["N", 0.0005, 0.3367, 0.0129], ["Ga", 0.1683, 0.6685, 0.0546], ["Ga", 0.3335, 0.0006, 0.0543], ["Ga", 0.1678, 0.1681, 0.0545], ["Ga", 0.3321, 0.4996, 0.0556], ["Ga", 0.5, 0.8335, 0.0554], ["Ga", 0.4995, 0.3316, 0.0558], ["Ga", 0.6683, 0.6674, 0.056], ["Ga", 0.8352, 0.0009, 0.0552], ["Ga", 0.6678, 0.1671, 0.0548], ["Ga", 0.8336, 0.5005, 0.0553], ["Ga", 0.0009, 0.8337, 0.0548], ["Ga", 0.0001, 0.3337, 0.0547], ["N", 0.0, 0.5, 0.0689], ["N", 0.1667, 0.8333, 0.0689], ["N", 0.0, 0.0, 0.0689], ["N", 0.1667, 0.3333, 0.0689], ["N", 0.3333, 0.6667, 0.0689], ["N", 0.3333, 0.1667, 0.0689], ["N", 0.5, 0.5, 0.0689], ["N", 0.6667, 0.8333, 0.0689], ["N", 0.5, 0.0, 0.0689], ["N", 0.6667, 0.3333, 0.0689], ["N", 0.8333, 0.6667, 0.0689], ["N", 0.8333, 0.1667, 0.0689], ["Ga", 0.0, 0.5, 0.1105], ["Ga", 0.1667, 0.8333, 0.1105], ["Ga", 0.0, 0.0, 0.1105], ["Ga", 0.1667, 0.3333, 0.1105], ["Ga", 0.3333, 0.6667, 0.1105], ["Ga", 0.3333, 0.1667, 0.1105], ["Ga", 0.5, 0.5, 0.1105], ["Ga", 0.6667, 0.8333, 0.1105], ["Ga", 0.5, 0.0, 0.1105], ["Ga", 0.6667, 0.3333, 0.1105], ["Ga", 0.8333, 0.6667, 0.1105], ["Ga", 0.8333, 0.1667, 0.1105], ["N", 0.1667, 0.6667, 0.1241], ["N", 0.3333, 1.0, 0.1241], ["N", 0.1667, 0.1667, 0.1241], ["N", 0.3333, 0.5, 0.1241], ["N", 0.5, 0.8333, 0.1241], ["N", 0.5, 0.3333, 0.1241], ["N", 0.6667, 0.6667, 0.1241], ["N", 0.8333, 1.0, 0.1241], ["N", 0.6667, 0.1667, 0.1241], ["N", 0.8333, 0.5, 0.1241], ["N", 0.0, 0.8333, 0.1241], ["N", 1.0, 0.3333, 0.1241], ["Ga", 0.1667, 0.6667, 0.1658], ["Ga", 0.3333, 1.0, 0.1658], ["Ga", 0.1667, 0.1667, 0.1658], ["Ga", 0.3333, 0.5, 0.1658], ["Ga", 0.5, 0.8333, 0.1658], ["Ga", 0.5, 0.3333, 0.1658], ["Ga", 0.6667, 0.6667, 0.1658], ["Ga", 0.8333, 1.0, 0.1658], ["Ga", 0.6667, 0.1667, 0.1658], ["Ga", 0.8333, 0.5, 0.1658], ["Ga", 0.0, 0.8333, 0.1658], ["Ga", 1.0, 0.3333, 0.1658], ["N", 0.0, 0.5, 0.1794], ["N", 0.1667, 0.8333, 0.1794], ["N", 0.0, 0.0, 0.1794], ["N", 0.1667, 0.3333, 0.1794], ["N", 0.3333, 0.6667, 0.1794], ["N", 0.3333, 0.1667, 0.1794], ["N", 0.5, 0.5, 0.1794], ["N", 0.6667, 0.8333, 0.1794], ["N", 0.5, 0.0, 0.1794], ["N", 0.6667, 0.3333, 0.1794], ["N", 0.8333, 0.6667, 0.1794], ["N", 0.8333, 0.1667, 0.1794], ["Ga", 0.0, 0.5, 0.221], ["Ga", 0.1667, 0.8333, 0.221], ["Ga", 0.0, 0.0, 0.221], ["Ga", 0.1667, 0.3333, 0.221], ["Ga", 0.3333, 0.6667, 0.221], ["Ga", 0.3333, 0.1667, 0.221], ["Ga", 0.5, 0.5, 0.221], ["Ga", 0.6667, 0.8333, 0.221], ["Ga", 0.5, 0.0, 0.221], ["Ga", 0.6667, 0.3333, 0.221], ["Ga", 0.8333, 0.6667, 0.221], ["Ga", 0.8333, 0.1667, 0.221], ["N", 0.1667, 0.6667, 0.2346], ["N", 0.3333, 1.0, 0.2346], ["N", 0.1667, 0.1667, 0.2346], ["N", 0.3333, 0.5, 0.2346], ["N", 0.5, 0.8333, 0.2346], ["N", 0.5, 0.3333, 0.2346], ["N", 0.6667, 0.6667, 0.2346], ["N", 0.8333, 1.0, 0.2346], ["N", 0.6667, 0.1667, 0.2346], ["N", 0.8333, 0.5, 0.2346], ["N", 0.0, 0.8333, 0.2346], ["N", 1.0, 0.3333, 0.2346], ["H", 0.3333, 1.0, 0.2563], ["H", 0.1667, 0.1667, 0.2563], ["H", 0.3333, 0.5, 0.2563], ["H", 0.5, 0.8333, 0.2563], ["H", 0.6667, 0.6667, 0.2563], ["H", 0.6667, 0.1667, 0.2563], ["H", 0.8333, 0.5, 0.2563], ["H", 0.0, 0.8333, 0.2563], ["H", 1.0, 0.3333, 0.2563], ["O", 0.5047, 0.4909, 0.9151], ["O", 0.6265, 0.6442, 0.6843], ["Mg", 0.0247, 0.1712, 0.9428], ["O", 0.671, 0.118, 0.788], ["Mg", 0.5755, 0.0606, 0.8323], ["O", 0.858, 0.6704, 0.9607], ["O", 0.5795, 0.5009, 0.7411], ["Mg", 0.5143, 0.6419, 0.9429], ["O", 0.2578, 0.4587, 0.8804], ["O", 0.8347, 0.8141, 0.733], ["Nb", 0.3846, 0.0346, 0.7257], ["O", 0.3409, 0.0131, 0.6855], ["O", 0.3494, 0.192, 0.9572], ["Mg", 0.1584, 0.9998, 0.6593], ["Nb", 0.5327, 0.9488, 0.7742], ["Mg", 0.9972, 0.1679, 0.6538], ["O", 0.6503, 0.3213, 0.636], ["O", 0.716, 0.0475, 0.9041], ["O", 0.4849, 0.3568, 0.6834], ["Mg", 0.3021, 0.6387, 0.702], ["O", 0.9861, 0.993, 0.6384], ["Mg", 0.1804, 0.5311, 0.9468], ["O", 0.8316, 0.4773, 0.6775], ["O", 0.4174, 0.517, 0.781], ["O", 0.1173, 0.1315, 0.911], ["O", 0.1499, 0.1832, 0.6826], ["O", 0.4453, 0.8789, 0.8673], ["Mg", 0.616, 0.663, 0.767], ["O", 0.8602, 0.3603, 0.7528], ["O", 0.9826, 0.7094, 0.7643], ["O", 0.0206, 0.5452, 0.9619], ["O", 0.5678, 0.2844, 0.9077], ["O", 0.7597, 0.7209, 0.8007], ["O", 0.1567, 0.328, 0.6342], ["Mg", 0.8669, 0.9854, 0.7543], ["O", 0.9841, 0.1621, 0.7328], ["O", 0.521, 0.9717, 0.7299], ["O", 0.9697, 0.9351, 0.8287], ["O", 0.3878, 0.3019, 0.8661], ["O", 0.6316, 0.2104, 0.8617], ["Nb", 0.6465, 0.9913, 0.6623], ["O", 0.1476, 0.4825, 0.7256], ["Mg", 0.8178, 0.8264, 0.6604], ["Mg", 0.4875, 0.6572, 0.6535], ["O", 0.3216, 0.1595, 0.6373], ["O", 0.9994, 0.327, 0.6831], ["O", 0.8539, 0.5248, 0.9101], ["Mg", 0.1915, 0.2518, 0.877], ["O", 0.379, 0.0474, 0.8428], ["Nb", 0.9613, 0.802, 0.7974], ["O", 0.6047, 0.721, 0.8619], ["Mg", 0.4654, 0.5152, 0.8766], ["O", 0.2443, 0.2082, 0.795], ["Mg", 0.814, 0.3157, 0.6555], ["Mg", 0.3212, 0.824, 0.655], ["O", 0.4588, 0.8778, 0.8099], ["Mg", 0.8803, 0.2066, 0.8503], ["Nb", 0.4422, 0.1685, 0.8738], ["Nb", 0.4914, 0.4977, 0.7076], ["O", 0.1632, 0.656, 0.6773], ["O", 0.5157, 0.4952, 0.9662], ["Mg", 0.9456, 0.4385, 0.7158], ["O", 0.1797, 0.915, 0.7323], ["Mg", 0.2881, 0.8361, 0.8369], ["O", 0.7582, 0.9542, 0.6867], ["Nb", 0.1598, 0.9953, 0.9303], ["O", 0.9811, 0.6317, 0.7125], ["Mg", 0.1599, 0.4908, 0.653], ["Nb", 0.5982, 0.8779, 0.8787], ["Nb", 0.9868, 0.7925, 0.7257], ["Nb", 0.9007, 0.2877, 0.7834], ["Mg", 0.1954, 0.8001, 0.772], ["O", 0.552, 0.7982, 0.916], ["O", 0.8155, 0.1456, 0.6367], ["O", 0.3126, 0.0522, 0.9029], ["Nb", 0.9892, 0.6472, 0.6666], ["O", 0.148, 0.8216, 0.6382], ["O", 0.9906, 0.8235, 0.6828], ["O", 0.1388, 0.6103, 0.9126], ["O", 0.125, 0.8094, 0.8112], ["Nb", 0.5131, 0.3532, 0.9406], ["O", 0.8328, 0.1238, 0.9592], ["Mg", 0.395, 0.3246, 0.7644], ["O", 0.1668, 0.6412, 0.8505], ["O", 0.6723, 0.8296, 0.9628], ["Nb", 0.2739, 0.5233, 0.7613], ["O", 0.2917, 0.3636, 0.7338], ["O", 0.8338, 0.6607, 0.6393], ["O", 0.0334, 0.8288, 0.9125], ["O", 0.9913, 0.4998, 0.6363], ["O", 0.3253, 0.6595, 0.6343], ["O", 0.1069, 0.3937, 0.7815], ["O", 0.5339, 0.0035, 0.9603], ["O", 0.019, 0.9626, 0.7754], ["Nb", 0.9732, 0.6527, 0.9348], ["O", 0.9147, 0.1152, 0.7893], ["Mg", 0.3237, 0.3311, 0.6549], ["O", 0.6596, 0.834, 0.6361], ["Mg", 0.5947, 0.8394, 0.7166], ["O", 0.6497, 0.8675, 0.7606], ["O", 0.7277, 0.0019, 0.8468], ["O", 0.4954, 0.4965, 0.6347], ["O", 0.0413, 0.0193, 0.9604], ["O", 0.0643, 0.2073, 0.8433], ["Mg", 0.7532, 0.8394, 0.8326], ["Mg", 0.487, 0.1643, 0.6583], ["Mg", 0.6533, 0.4865, 0.656], ["O", 0.4779, 0.8189, 0.6798], ["O", 0.4448, 0.6437, 0.7283], ["O", 0.876, 0.331, 0.8188], ["O", 0.4353, 0.2055, 0.7377], ["O", 0.4893, 0.9874, 0.6358], ["O", 0.3225, 0.49, 0.6809], ["O", 0.2928, 0.6961, 0.7666], ["Mg", 0.7577, 0.3371, 0.8924], ["O", 0.6533, 0.1469, 0.6782], ["O", 0.1704, 0.8639, 0.9584], ["Nb", 0.6617, 0.9736, 0.9421], ["O", 0.655, 0.3513, 0.9617], ["Nb", 0.1186, 0.2898, 0.71], ["Nb", 0.1248, 0.5187, 0.8788], ["Nb", 0.07, 0.1193, 0.8091], ["O", 0.36, 0.6548, 0.9617], ["O", 0.3721, 0.9745, 0.7681], ["O", 0.144, 0.3488, 0.96], ["O", 0.9432, 0.3546, 0.8794]]}, "definitions": "The barrier for holes is the channel's valence edge less the insulator's, and that for electrons is the insulator's conduction edge less the channel's. By our own rule, the glass's valence edge passes over one filled level for every 20 anions, which in oxides usually puts it 0.2 to 0.7 eV under the highest, and with nitrogen can put it further. Its conduction edge passes over up to as many empty levels that are spread over fewer than ten atoms.", "run_times": ["r²SCAN and HSE06 on the channel's crystal (4 atoms): 11 s on 16 vCPUs (Intel Xeon).", "melt, quench and vibrations of the glass with PET-MAD, 6 runs (117 atoms): 2,154 to 2,867 s each on 4 vCPUs (AMD EPYC).", "r²SCAN relaxation of the glass in the DFT code, 6 runs (117 atoms): 114 to 798 s each on 16 vCPUs (AMD EPYC, Intel Xeon).", "levels of the glass in the DFT code, once with HSE06 and twice with dielectric-dependent PBE0, 6 runs (117 atoms): 265 to 1,353 s each on 16 vCPUs (AMD EPYC, Intel Xeon).", "melt and quench of the insulator on the channel with PET-MAD, 10 runs (294 atoms): 858 to 2,534 s each on 16 vCPUs (AMD EPYC, Intel Xeon).", "r²SCAN relaxation of the stack in the DFT code, 10 runs (384 atoms): 367 to 1,174 s each on 16 vCPUs (AMD EPYC, Intel Xeon)."]}